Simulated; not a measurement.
{"formula": "CuSb", "space_group": "Cmcm", "property": "Bader charges", "method": {"name": "r²SCAN, with Bader's analysis of the density", "program": "our DFT code", "known_error": "In our tests on over 100 crystals, our DFT code's and VASP's mean charges of an element differed by 0.01 e in the median, and by about 0.3 e at most, in perchlorates, where our DFT code's match a calculation with all the electrons."}, "notes": ["A Bader charge is not an oxidation state: in a salt it's usually smaller, and in an alloy it also counts how the atoms share the space.", "Our own script averages the atoms' charges, and gives any maximum of the density on a bond between two like atoms of a non-metal or metalloid to those atoms.", "Electrons between the atoms, as in an electride, count as an atom's unless the density has a maximum there.", "The values leave out spin–orbit coupling."], "values": {"mean_charges_e": {"Cu": -0.04, "Sb": 0.04}, "mean_basin_volumes_Å3": {"Cu": 15.0, "Sb": 27.0}}, "structure": {"cell": {"a": 4.747, "b": 7.894, "c": 4.481}, "sites": [["Cu", "4c", 0, 0.0756, 0.25], ["Sb", "4c", 0, 0.7408, 0.25]], "relaxed_in": "r²SCAN", "starting_structure": "a calculated one from the Alexandria database"}, "ground_state": {"method": "r²SCAN", "program": "our DFT code", "energy_above_hull_meV_per_atom": 72, "magnetic_order": "none"}, "notes_on_the_results": {"notes": ["The remaining notes are on the crystal's structure and ground state.", "Another structure of this formula, one from Alexandria in space group P6_3/mmc, lies 33 meV per atom below the crystal."]}, "run_times": {"this_property": ["Our DFT code, r²SCAN single point with Bader charges (4 atoms, 2,640 k-points): 34 s on 4 vCPUs (AMD EPYC)."]}}